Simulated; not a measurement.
{"material": "bilayer ZrGeTe₄", "family": "van der Waals bilayers", "design": {"layer": "ZrGeTe4"}, "joint": "bilayer ZrGeTe₄", "method": "Two layers in vacuum, at 0 K, with their atoms and lattice relaxed in r²SCAN+rVV10 (PAW, 500 eV, and 700 eV for the lattice). They are also pressed up to 1.2 Å closer and relaxed again, and the lower minimum is kept. Stiffnesses are those between the layers' centres of mass, with each plane of atoms free to move as a whole, and that for shear is the mean of two directions. The parted layers keep the joint's lattice. Where a crystal has two unlike gaps that alternate, only one is calculated. Band gaps are found on a k-mesh, where any spin–orbit shift is r²SCAN's, and any shift to HSE06 is interpolated from a mesh that may be coarser. Energies and forces have no spin–orbit coupling or dipole correction. No other stacking, magnetic order or charge-density wave is sought.", "check_against_measurements": {"summary": "Against the shear modes of few-layer graphene, hBN and 18 stacks of chalcogenides, measured by Raman scattering or pump and probe, the mean shear stiffness was 38% off in a change between two of them, and it met the check's bar only without Bi₂Te₃ (Zhao et al., 2014), which had been set aside beforehand. It was too low in every case, and by 26 to 62% in the tellurides, among them MnBi₂Te₄ (Bartram et al., 2022), the only magnet or ternary, and one crystal's softer direction was threefold off (Froehlicher et al., 2017). Against breathing modes the normal stiffness was too low in 17 of 20 crystals, and most of its error is from Bi₂Te₃ and MnBi₂Te₄, whose measurements others contradict. The gap was 0.15 Å wider on average than 26 bulk crystals' (Crystallography Open Database), or 0.08 Å without the four whose outermost atoms are pnictogens. The work of separation missed its bar, and at 0.19 J/m² off in a change did no better than predicting none.", "properties": {"shear stiffness": {"bar": "met", "least_change_taken_as_resolved": "40%"}, "normal stiffness": {"bar": "missed, with an error in a change of 76% on all 20 crystals, against a bar of 28%, and 104% for predicting no change", "least_change_taken_as_resolved": "80%"}, "gap between the layers": {"bar": "missed, with an error in a change of 0.33 Å, against a bar of 0.15, and 0.64 for predicting no change", "least_change_taken_as_resolved": "0.35 Å"}}, "failed": {"work of separation": "an error in a change of 0.19 J/m², against a bar of 0.10 and 0.19 for predicting no change"}}, "start": "The layers began as they lie in a measured crystal, of space group 36 (the Crystallography Open Database's entry 2215468; Lee et al., Acta Crystallographica E, 2007). Their gap began at 0.49 Å. Once relaxed, they were pressed 1.2 Å closer and relaxed again, which led to the same energy, within 0.002 J/m².", "spins": "The calculation has no spin polarisation.", "k_mesh": [14, 5], "values": {"normal_stiffness_GPa_per_nm": 40.7, "breathing_mode_per_cm": 21.1, "breathing_mode_share_of_rigid_motion": 0.98, "shear_stiffness_GPa_per_nm": 23.8, "shear_modes_per_cm": [14.6, 17.4], "gap_between_outermost_nuclei_angstrom": 0.617, "nearest_atoms": "Te–Te", "nearest_distance_angstrom": 3.7, "work_of_separation_J_per_m2": 0.356, "rigid_pull_angstrom_and_J_per_m2": [[-0.361, 0.0413], [-0.181, 0.009], [-0.001, 0.0], [0.179, 0.0066], [0.359, 0.0231], [0.539, 0.0454], [0.719, 0.0705], [0.899, 0.0965], [1.079, 0.122]], "one_layer_as_it_lies_in_the_joint": {"method": "HSE06 plus r²SCAN's spin–orbit shift", "band_gap_eV": 1.12}, "bilayer": {"method": "HSE06 plus r²SCAN's spin–orbit shift", "band_gap_eV": 0.92}}, "structure_before_relaxing": {"lattice_angstrom": [[3.979, 0.0, 0.0], [0.0, 10.996, 0.0], [0.0, 0.0, 30.24]], "symbols": ["Zr", "Te", "Te", "Te", "Te", "Ge", "Ge", "Te", "Te", "Zr", "Te", "Te", "Zr", "Te", "Te", "Te", "Te", "Ge", "Ge", "Te", "Te", "Zr", "Te", "Te"], "positions_angstrom": [[1.99, 0.0, 12.705], [0.0, 0.84, 10.676], [0.0, 0.32, 14.875], [1.99, 3.005, 13.229], [0.0, 8.934, 13.527], [1.99, 8.902, 10.784], [0.0, 3.404, 11.491], [0.0, 8.503, 9.046], [1.99, 6.338, 11.599], [0.0, 5.498, 9.57], [1.99, 3.436, 8.748], [1.99, 5.818, 7.4], [0.0, 0.0, 20.67], [1.99, 0.84, 18.641], [1.99, 0.32, 22.84], [0.0, 3.005, 21.194], [1.99, 8.934, 21.492], [0.0, 8.902, 18.749], [1.99, 3.404, 19.456], [1.99, 8.503, 17.011], [0.0, 6.338, 19.564], [1.99, 5.498, 17.535], [0.0, 3.436, 16.713], [0.0, 5.818, 15.365]], "layer": [0, 0, 0, 0, 0, 0, 0, 0, 0, 0, 0, 0, 1, 1, 1, 1, 1, 1, 1, 1, 1, 1, 1, 1]}, "structure": {"lattice_angstrom": [[4.0009, 0.0, 0.0], [0.0, 11.0537, 0.0], [0.0, 0.0, 30.24]], "symbols": ["Zr", "Te", "Te", "Te", "Te", "Ge", "Ge", "Te", "Te", "Zr", "Te", "Te", "Zr", "Te", "Te", "Te", "Te", "Ge", "Ge", "Te", "Te", "Zr", "Te", "Te"], "positions_angstrom": [[2.0, -0.008, 12.633], [0.0, 0.842, 10.608], [0.0, 0.322, 14.812], [2.0, 3.024, 13.156], [0.0, 8.986, 13.476], [2.0, 8.939, 10.688], [0.0, 3.407, 11.408], [0.0, 8.555, 8.936], [2.0, 6.375, 11.508], [0.0, 5.51, 9.485], [2.0, 3.458, 8.598], [2.0, 5.878, 7.333], [0.0, -0.017, 20.756], [2.0, 0.848, 18.733], [2.0, 0.351, 22.908], [0.0, 3.028, 21.305], [2.0, 8.985, 21.643], [0.0, 8.934, 18.833], [2.0, 3.413, 19.553], [2.0, 8.551, 17.085], [0.0, 6.368, 19.633], [2.0, 5.519, 17.608], [0.0, 3.459, 16.765], [0.0, 5.849, 15.429]], "layer": [0, 0, 0, 0, 0, 0, 0, 0, 0, 0, 0, 0, 1, 1, 1, 1, 1, 1, 1, 1, 1, 1, 1, 1]}, "run_times": ["r²SCAN+rVV10 relaxation of the lattice in the DFT code, 2 runs (24 atoms): 898 to 974 s each on 16 vCPUs (AMD EPYC).", "r²SCAN+rVV10 relaxation, 3 runs (12 to 24 atoms): 105 to 159 s each on 16 vCPUs (AMD EPYC, Intel Xeon).", "r²SCAN+rVV10 single points, 21 runs (24 atoms): 313 to 1,233 s each on 16 vCPUs (AMD EPYC, Intel Xeon).", "r²SCAN+rVV10 band edges, 4 runs (12 to 24 atoms): 14 to 75 s each on 16 vCPUs (AMD EPYC, Intel Xeon).", "r²SCAN spin–orbit band edges (12 atoms): 214 s on 16 vCPUs (AMD EPYC).", "HSE06 band edges, 2 runs (12 to 24 atoms): 351 to 1,492 s each on 16 vCPUs (AMD EPYC).", "r²SCAN spin–orbit band edges (24 atoms): 716 s on 60 vCPUs (AMD EPYC)."]}